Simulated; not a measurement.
{"formula": "KTlReBr6", "space_group": "P-31c", "property": "refractive index and optical absorption", "method": {"name": "r²SCAN+rVV10 by independent particles, moved to HSE06's gap, without excitons, local fields, phonons or spin–orbit coupling", "program": "dft", "known_error": "We have no test on magnets, and in our tests on 54 other crystals with direct gaps over 1.2 eV, it missed the refractive index measured below the gap by 3% on average."}, "notes": ["In a magnet one shift for all transitions is crude, and those within an ion's own shell, which colour many such crystals, are missing. With Tl, spin–orbit coupling could lower the edge by anything from almost nothing to about 1.2 eV, and no value from this spectrum is corrected for that. If p, d or f levels of Tl and Re form a band edge, spin–orbit coupling mixes them, which can brighten a weak or forbidden transition, though not one that parity forbids.", "Spin–orbit coupling, which is left out, may change the gap and this spectrum.", "The onsets share the error of HSE06's gap. In our one test on a magnet of a 4d or 5d metal HSE06's gap was about 2 eV wider than the measured one, and in 44 magnetic insulators of 3d metals it missed by 0.7 eV on average.", "The remaining notes are on the crystal's structure and ground state.", "Without a U, the gap in r²SCAN+rVV10 of a compound with moments on an open d shell can be several times too narrow.", "With spin–orbit coupling a gap in r²SCAN+rVV10 is usually too narrow, so it needn't be nearer the real one than the gap without.", "The magnetic orders were compared without spin–orbit coupling, which is strong on Re, and can change which is lowest.", "r²SCAN+rVV10 can choose the wrong magnetic order, or give one to a crystal that really has none."], "values": {"refractive_index_at_long_wavelengths": 2.03, "electronic_permittivity": 4.12, "refractive_index_at_589_nm": 2.16, "refractive_index_at_589_nm_by_polarisation": {"across c": 2.15, "along c": 2.17}, "birefringence_at_long_wavelengths": 0.008, "birefringence_at_589_nm": 0.014, "abbe_number": null, "onset_of_direct_absorption_at_1_per_μm_eV": 2.74, "onset_above_band_gap_eV": 0.05, "onset_of_direct_absorption_at_10_per_μm_eV": 2.91, "direct_absorption_at_589_nm_per_μm": 0, "efficiency_of_an_ideal_solar_cell_0.5_μm_thick_by_direct_absorption_percent": 7.7}, "structure": {"cell": {"a": 7.769, "c": 11.914}, "sites": [["K", "2c", "1/3", "2/3", 0.25], ["Tl", "2b", 0, 0, 0], ["Re", "2d", "2/3", "1/3", 0.25], ["Br", "12i", 0.0694, 0.4028, 0.627]], "relaxed_in": "r²SCAN+rVV10", "starting_structure": "a calculated one from the Alexandria database"}, "ground_state": {"method": "r²SCAN+rVV10", "program": "dft", "energy_above_hull_meV_per_atom": 90, "magnetic_order": "antiferromagnetic"}, "notes_on_the_results": {"notes": ["Every transition is moved up by 0.89 eV, which makes the least direct gap 2.74 eV, as in HSE06. The band gap in HSE06 is 2.69 eV, and without phonons nothing is absorbed between the two.", "The transition across r²SCAN+rVV10's least direct gap, at L, is weak: its Kane energy 2|p|²/m is 0.12 eV, as a mean over polarisations (0.04 across c and 0.28 along c). The first transition at that point whose mean Kane energy is 1 eV or more lies 2.50 eV higher.", "The polarisations' onsets lie close together: their spread, from where one reaches 1 per μm to where all do, is 0.01 eV.", "Up to 10 eV, the mean ε₂, smoothed by 0.1 eV, has 5 peaks, of which the lowest in energy and the most prominent are 1.5 at 3.0 eV, 3.6 at 4.2 eV, 3.4 at 5.7 eV and 5.2 at 6.9 eV.", "The mean index rises by 0.1567 from 656 to 486 nm, for an Abbe number of 7.4, which doesn't count, since the crystal absorbs at or near those wavelengths.", "Sunlight (AM1.5G) offers 4.1 mA/cm² above the band gap of 2.69 eV, of which a film 500 nm thick on a mirror, with no reflection at its front, absorbs 3.5 by direct transitions. With only the radiative loss of a perfect absorber with that gap, a film's efficiency would be 7.7%."]}, "run_times": {"this_property": ["HSE06 single point with band energies (18 atoms, 18 k-points, bands at 4 k-points, spin-polarised): 5.3 min on 16 vCPUs (Intel Xeon).", "r²SCAN+rVV10 single point with independent-particle optics (18 atoms, 81 k-points, 195 bands, k·p interpolation between the k-points, spin-polarised): 2.0 min on 16 vCPUs (Intel Xeon).", "r²SCAN+rVV10 single point with independent-particle optics (18 atoms, 81 k-points, 1 k-point for the optics, 47 empty bands, spin-polarised): 99 s on 16 vCPUs (Intel Xeon).", "Together these used 2.4 vCPU-hours."]}}